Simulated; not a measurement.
{"formula": "Mg8Ga3Sn2", "space_group": "Cmmm", "property": "orbital make-up of the electronic states", "method": {"name": "r²SCAN, with Löwdin's projections of the states", "program": "our DFT code", "known_error": "In our tests on 61 crystals, our DFT code and VASP agreed within 0.05 eV on a centre and 1 point on a share nine times in ten, but another choice of orbitals often changes a share by 10 to 60% of itself, and typically moves a centre by 0.1 eV, or by 0.3 for an early metal's d and 0.7 for a metal's p."}, "notes": ["Our DFT code projects the states on free atoms' orbitals, made orthogonal by Löwdin's method, and our own script averages over energy, so counts and shares are approximate.", "A shell's centre is the mean energy of the middle 80% of its filled states, over all its element's atoms, and its marks are the means around their 10% and 90% points. Its count includes its share of the bonds, so a formally empty shell has one too.", "Energies are from the Fermi level, and states are counted down to −17 eV. A shell may have gaps between its marks, so its centre is a mean and needn't be a level. Weight in a distant band can pull a mark far out, and the centre too.", "Densities of states are of both spins, and are converged to about 5%, except beside narrow peaks and in dips. Those at the Fermi level are averaged over about 0.1 eV, so beside a steep edge they take in its tail.", "The rest of the states lies in shells that aren't named, such as most elements' outer s, or in no orbital, as between the atoms. Most metals' empty p shells aren't projected on, so their neighbours' counts and shares take in part of that weight.", "These states are calculated without spin–orbit coupling, which would split Sn 5p."], "values": {"filled_shells": {"Ga 4s": {"electrons_per_atom": 1.6, "centre_eV": -5.91, "lower_mark_eV": -8.4, "upper_mark_eV": -1.6}, "Ga 4p": {"electrons_per_atom": 3.2, "centre_eV": -2.31, "lower_mark_eV": -5.7, "upper_mark_eV": -0.4}, "Sn 5s": {"electrons_per_atom": 1.7, "centre_eV": -7.56, "lower_mark_eV": -8.8, "upper_mark_eV": -3.5}, "Sn 5p": {"electrons_per_atom": 4.3, "centre_eV": -2.28, "lower_mark_eV": -4.3, "upper_mark_eV": -0.6}}, "states_at_the_fermi_level_per_eV_per_atom": 0.26, "mean_states_per_eV_per_atom_in_ranges_from_the_fermi_level": {"−1.5 to 0 eV": 0.41, "−0.3 to 0 eV": 0.35, "0 to 0.3 eV": 0.21, "0 to 1.5 eV": 0.24}, "shares_at_the_fermi_level_percent": {"Ga 4p": 52, "Sn 5p": 26, "Ga 4s": 8, "Sn 5s": 1, "the rest": 13}, "states_at_the_fermi_level_per_eV_per_atom_of_its_element": {"Ga 4s": 0.086, "Ga 4p": 0.58, "Sn 5s": 0.016, "Sn 5p": 0.44}}, "structure": {"cell": {"a": 9.387, "b": 13.598, "c": 4.677}, "sites": [["Mg", "4i", 0, 0.1176, 0], ["Mg", "4i", 0, 0.3748, 0], ["Mg", "8q", 0.2471, 0.1214, 0.5], ["Ga", "2c", 0.5, 0, 0.5], ["Ga", "4g", 0.2501, 0, 0], ["Sn", "4j", 0, 0.2473, 0.5]], "relaxed_in": "r²SCAN", "starting_structure": "a calculated one from the Alexandria database"}, "ground_state": {"method": "r²SCAN", "program": "our DFT code", "energy_above_hull_meV_per_atom": 68, "magnetic_order": "none"}, "notes_on_the_results": {"notes": ["Within 1.5 eV of the Fermi level the density of states, per eV and atom and averaged over about 0.1 eV, is highest (0.48) at −1.00 eV. Within 1.5 eV of the Fermi level it is lowest (0.082) at +0.50 eV."]}, "run_times": {"this_property": ["Our DFT code, r²SCAN single point with density of states (13 atoms, 200 k-points, 1,134-point k-mesh for the density of states): 33 s on 16 vCPUs (AMD EPYC)."]}}